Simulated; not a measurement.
{"step": "Al(N(CH3)2)3* → Al(N(CH3)2)2* + N(CH3)2*", "face": "D0₂₃-ZrAl₃(110)", "about": "Part of a network of reactions for the thermal atomic layer deposition of ZrAl3 on itself. The slab was cut from the crystal at rev-vdW-DF2's lattice (a = 4.007, c = 17.296 Å), and is 8.6 Å thick, with its lowest 57% of atoms held and Al outermost. In rev-vdW-DF2 it had the lowest surface energy of 26 endings of 5 low-index faces that aren't polar, each in its smallest cell, at chemical potentials midway between those of the film's equilibria with its two neighbouring solids. In rev-vdW-DF2's tests of this slab with Cl, CO and an adatom, a finer k-mesh than the energies' moved an energy of adsorption by up to 0.03 eV (1.9%), a wider cell (where the site was the same) by 0.01 eV (0.7%), and more held layers by 0.05 eV (3.6%), where the percentages are of those energies' mean size. The film is taken to be this form of the crystal, though it may grow in another, or be amorphous.", "method": "Plane-wave PAW DFT in our DFT code. rev-vdW-DF2 made the structures and vibrations, from starts that learned potentials proposed, and r²SCAN+rVV10, optB88-vdW and RPBE are single points on those structures. optB88-vdW is close kin to rev-vdW-DF2, so their agreement shows little, and RPBE has no dispersion, so it binds large fragments too weakly. A star marks what is adsorbed. Each fragment is alone in its cell on a clean face, where a film that grows is crowded and rough. Energies are electronic, with no zero-point energy unless they say so. The slab is Al110Zr30, with its lowest 80 atoms held, in a cell of 2.45 nm² by 27.5 Å, with a dipole correction. Its k-mesh is 2×2 shifted for structures and 2×2 shifted for energies, which are extrapolated from a Gaussian smearing of 0.2 eV. Each energy had a search for lower electronic states. rev-vdW-DF2's also tested for a magnet, and the other methods have spin only where it found one. Wavenumbers are with the slab held still, so by the reduced mass the stretch of a bond to one of its atoms is too low, by up to about half where that atom is much the lighter. Reactants and products are each at their lowest found, and apart, from runs that aren't among those timed here. For a metal complex that any cycle doses, a whole silane, H2, O2, O3 and N2O, that is only among the forms in which it lands from the gas. Free molecules and solids were relaxed in rev-vdW-DF2 too, in cells and meshes of their own, and each method has one cutoff for them and the slab. Atoms count as bonded within 1.22 times the sum of their covalent radii plus 0.1 Å, and hollows of different stacking aren't told apart.", "search": "The learned potential PET-MAD began 18 scans and 40 guesses with the bonds half made, and refined the lowest, which it also tried at 24 other places. Another learned potential climbed from 32 copies of the lowest tops. DFT tried 3 of the lowest paths, and a lower one may exist. Moves between sites and conformers are taken to be faster than the step. One calculator jumped between all these structures, which is the likely cause of any warning on its trajectory's energy.", "known_errors": ["Against 15 barriers of small molecules on Ru, Rh, Ir and NiAl, derived from measurements (three are those of functionals that match molecular beams, one of them RPBE), the mean absolute error was 0.41 eV (46% of the mean size) in rev-vdW-DF2, 0.50 (55%) in r²SCAN+rVV10, 0.35 (39%) in optB88-vdW and 0.16 (18%) in RPBE. On average rev-vdW-DF2 put the 7 from the gas 0.56 eV (77%) too low, the 5 splittings on the surface 0.29 eV (31%) too low and the 3 recombinations 0.28 eV (22%) too high. In rev-vdW-DF2, 29 differences between them of over 0.2 eV (0.87 on average) were 58% off, and 86% had the right sign. So rev-vdW-DF2 missed our pass mark (0.2 eV and 25%, with differences under 50% off and 85% right in sign). RPBE met it. Trends between faces are barely tested. No measured case had a halogen, a precursor or a large ligand, or was on Mo or a silicide.", "In all 26 whole reactions that were checked against tabulated enthalpies (of metal halides, carbonyls and RuO₄), all four methods put the way from the gaseous precursor to the film too far uphill, by a mean 1.6 to 1.9 eV a molecule (47% to 57% of the mean size). Their spread doesn't show this error, and how it's shared among the steps is unknown.", "A random 162 steps were searched again on PET-MAD alone, about three times as hard and from another seed. In rev-vdW-DF2 its top was over 0.1 eV lower (about 14% of a typical barrier) in 24, and that much higher in 11. Only 10 of the lower ones were converged saddles that lead to the products, and those were at most 0.5 eV lower.", "As a test of the program alone, VASP made r²SCAN+rVV10 single points on the same structures for 1099 steps of smaller fragments without spin. Its barriers differed from our DFT code's by a mean 0.004 eV (0.6% of their mean size), and by at most 0.03."], "outcome": "The top is a saddle that was converged on DFT's forces, with a negative curvature along its mode. DFT relaxations from its two sides gave the structures before and after it. Those could stop at 0.05 eV/Å, so either may be a shelf and no true minimum.", "top_above_the_reactants_eV": {"rev-vdW-DF2": 0.57, "r²SCAN+rVV10": 0.62, "optB88-vdW": 0.61, "RPBE": 0.6, "range": "0.05 eV, 8% of their mean size (0.05 eV without RPBE)"}, "top_above_the_free_molecule_eV": {"rev-vdW-DF2": -2.32, "r²SCAN+rVV10": -2.45, "optB88-vdW": -2.31, "RPBE": -0.56, "range": "1.89 eV, 99% of their mean size (0.14 eV without RPBE)", "signs": "agree"}, "reaction_energy_eV": {"rev-vdW-DF2": -0.73, "r²SCAN+rVV10": -0.74, "optB88-vdW": -0.65, "RPBE": -0.89, "range": "0.24 eV, 32% of their mean size (0.09 eV without RPBE)", "signs": "agree"}, "rates": {"about": "By transition-state theory, at kT/h over the highest in free energy of the top and the two sides, with no tunnelling, diffusion or count of equivalent paths. Where two fragments meet, a constant is per site, and is to be multiplied by both coverages. The adsorbate's atoms vibrate harmonically on a rigid slab, with imaginary modes and those under 50 cm⁻¹ raised to that, which understates the entropy of what is loosely bound.", "°C": [200, 300, 400], "forward": {"rev-vdW-DF2_zero_point_change_to_the_top_eV": -0.01, "rev-vdW-DF2_prefactor_over_the_top_at_300_°C_per_s": "1.9e+12", "log10_rate_constant_per_s": {"rev-vdW-DF2": [6.3, 7.3, 8.1], "r²SCAN+rVV10": [5.8, 6.9, 7.7], "optB88-vdW": [5.9, 7.0, 7.8], "RPBE": [6.0, 7.1, 7.9], "range": [0.5, 0.4, 0.4], "range_without_RPBE": [0.5, 0.4, 0.4]}}, "backward": {"rev-vdW-DF2_zero_point_change_to_the_top_eV": 0.0, "rev-vdW-DF2_prefactor_over_the_top_at_300_°C_per_s": "1.4e+12", "log10_rate_constant_per_s": {"rev-vdW-DF2": [-1.7, 0.7, 2.4], "r²SCAN+rVV10": [-2.3, 0.2, 2.0], "optB88-vdW": [-1.3, 1.1, 2.7], "RPBE": [-3.7, -0.9, 1.0], "range": [2.4, 2.0, 1.7], "range_without_RPBE": [1.0, 0.9, 0.7]}}, "from_the_gas": {"about": "Of an ideal gas that is trapped at every collision, and then either leaves or takes this step, on 15 sites a nm².", "collisions_per_site_and_s_at_10_Pa": [6400.0, 5800.0, 5400.0], "log10_chance_per_collision": {"rev-vdW-DF2": [0.0, 0.0, 0.0], "r²SCAN+rVV10": [0.0, 0.0, 0.0], "optB88-vdW": [0.0, 0.0, 0.0], "RPBE": [-2.1, -3.0, -3.6], "range": [2.1, 3.0, 3.6], "range_without_RPBE": [0.0, 0.0, 0.0]}}}, "in_rev-vdW-DF2": {"apart": {"Al(N(CH3)2)3*": "Al to 2 Al and 1 Zr; N to 1 Al (×2)", "Al(N(CH3)2)2*": "Al to 4 Al and 1 Zr; N to 1 Al (×2)", "N(CH3)2*": "N to 2 Al"}, "along_the_path": {"before": {"eV_against_the_top_on_the_structures_mesh": -0.36, "parting_Al1–N15_Å": 2.01, "bonded": "Al to 3 Al and 1 Zr; N to 1 Al (×3)"}, "top": {"eV_against_the_top_on_the_structures_mesh": 0.0, "parting_Al1–N15_Å": 2.85, "bonded": "Al to 3 Al and 1 Zr; N to 1 Al (×3)"}, "after": {"eV_against_the_top_on_the_structures_mesh": -1.03, "parting_Al1–N15_Å": 4.23, "bonded": "Al to 3 Al and 1 Zr; N to 1 Al (×2); N to 2 Al"}}, "at_the_top": {"bonds_to_the_slab_Å": {"Al1–Al(s)": [2.66, 2.81, 2.95], "Al1–Zr(s)": [2.79], "N6–Al(s)": [2.12], "N15–Al(s)": [1.91], "N24–Al(s)": [2.08]}, "own_bonds_Å": {"Al1–N6": 1.99, "C2–N6": 1.48, "N6–C7": 1.48, "C11–N15": 1.46, "N15–C16": 1.47, "Al1–N24": 1.97, "C20–N24": 1.48, "N24–C25": 1.48}, "bader_charge_e": -1.48, "bader_charges_e": {"Al1": 1.13, "C2": 0.29, "N6": -1.48, "C7": 0.3, "C11": 0.32, "N15": -1.35, "C16": 0.32, "C20": 0.31, "N24": -1.5, "C25": 0.29}, "work_function_eV": {"clean": 4.21, "with_it": 3.61}, "d_band_centre_of_the_bonded_atoms_when_clean_eV": 1.24, "largest_move_of_a_slab_atom_Å": 0.22, "wavenumbers_cm-1": "99i 67 85 88 119 123 141 147 167 173 189 195 224 230 236 255 262 264 277 284 292 349 356 365 371 397 430 483 503 523 873 899 911 1007 1019 1031 1069 1071 1073 1079 1098 1109 1114 1129 1130 1189 1202 1207 1378 1381 1382 1401 1404 1407 1410 1415 1418 1429 1431 1438 1439 1441 1448 1452 1456 1458 2820 2844 2872 2874 2883 2898 2901 2902 2931 2942 2950 2954 2956 2958 2980 2997 3020 3101", "structure_Å": "Al1 0.00 0.00 1.27; C2 -0.82 -2.50 2.53; H3 0.09 -2.82 2.00; H4 -0.55 -2.33 3.59; H5 -1.55 -3.32 2.48; N6 -1.39 -1.26 1.93; C7 -2.55 -0.88 2.76; H8 -3.24 -1.74 2.85; H9 -3.10 -0.05 2.31; H10 -2.23 -0.59 3.78; C11 2.79 -1.27 2.45; H12 2.40 -1.38 3.48; H13 3.82 -1.69 2.44; H14 2.19 -1.91 1.77; N15 2.75 0.12 2.02; C16 3.64 0.89 2.88; H17 4.66 0.45 2.90; H18 3.28 0.92 3.93; H19 3.76 1.93 2.52; C20 0.79 2.43 2.96; H21 1.80 2.39 2.54; H22 0.52 3.49 3.11; H23 0.79 1.92 3.94; N24 -0.18 1.81 2.03; C25 -1.53 2.16 2.51; H26 -1.64 3.26 2.56; H27 -2.31 1.77 1.85; H28 -1.69 1.78 3.53; Zr(s) 0.46 -0.29 -1.47; Al(s) 0.27 2.36 0.08; Al(s) 2.66 0.65 0.18; Al(s) -1.94 -1.51 -0.11"}}, "notes": ["Whatever has over nine atoms other than H is in a wider cell than the rest. Each energy is taken against its own cell's clean slab."], "run_times": ["a search for a fragment's poses with the learned potential PET-MAD (168 atoms): 2,512 s on 16 vCPUs (AMD EPYC).", "a search for a step's saddles with the learned potential PET-MAD (168 atoms): 2,694 s on 16 vCPUs (AMD EPYC).", "rev-vdW-DF2 search for a saddle and its ends in our DFT code, with the learned potential PET-MAD choosing the steps (168 atoms): 3,244 s on 16 vCPUs (Intel Xeon).", "rev-vdW-DF2 relaxation of a slab in our DFT code (140 atoms): 65 s on 16 vCPUs (AMD EPYC).", "rev-vdW-DF2 single point on a slab in our DFT code, with a search for lower electronic states, 3 runs (140 to 168 atoms): 54 to 381 s each on 16 vCPUs (AMD EPYC).", "r²SCAN+rVV10 single point on a slab in our DFT code, with a search for lower electronic states, 2 runs (140 to 168 atoms): 318 to 533 s each on 16 vCPUs (Intel Xeon).", "optB88-vdW single point on a slab in our DFT code, with a search for lower electronic states, 2 runs (140 to 168 atoms): 82 to 87 s each on 16 vCPUs (AMD EPYC, Intel Xeon).", "RPBE single point on a slab in our DFT code, with a search for lower electronic states, 2 runs (140 to 168 atoms): 33 to 138 s each on 16 vCPUs (AMD EPYC, Intel Xeon).", "searches for saddles and their ends with a learned potential, and not DFT (168 atoms): 55 s on one shared H100.", "rev-vdW-DF2 force constants of an adsorbate by finite differences in our DFT code, 5 runs (168 atoms): 1,365 to 3,807 s each on 16 vCPUs (AMD EPYC, Intel Xeon)."]}